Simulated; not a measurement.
{"formula": "SrF2", "space_group": "Pnma", "property": "band gap under pressure", "method": {"name": "r²SCAN, from cells of slightly less and more volume with the shape and atoms relaxed, at 0 K", "program": "dft", "known_error": "In our tests of r²SCAN on nine mostly stiff crystals without moments, the gap's dE/d ln V was on average 1.0 eV from the measured one and its dE/dP 7 meV per GPa, though a soft crystal's error per GPa can be many times that."}, "notes": ["The remaining notes are on the crystal's structure and ground state.", "A crystal with this formula and space group has been made, but this one began from another, predicted structure, and needn't have the same arrangement of atoms.", "The gap of a halide in r²SCAN is typically 25 to 35% too narrow, by our tests."], "structure": {"cell": {"a": 6.282, "b": 3.779, "c": 7.42}, "sites": [["Sr", "4c", 0.2482, 0.25, 0.1144], ["F", "4c", 0.357, 0.25, 0.4286], ["F", "4c", 0.474, 0.25, 0.832]], "relaxed_in": "r²SCAN", "starting_structure": "a calculated one from the Materials Project"}, "values": {"gap_slope_with_pressure_meV_per_GPa": 96.1, "gap_slope_with_log_volume_eV": -7.05, "least_direct_gap_slope_with_log_volume_eV": -7.05, "hydrostatic_bulk_modulus_GPa": 73.4}, "measured": ["Measured: bulk modulus 74 GPa (powder, diamond-anvil X-ray diffraction)."], "ground_state": {"method": "r²SCAN", "program": "dft", "energy_above_hull_meV_per_atom": 27, "band_gap_eV": 8.15, "magnetic_order": "none"}, "notes_on_the_results": {"notes": ["With 2% less and more volume (steps of 0.02 in ln V), and the shape and atoms relaxed, the pressure changes by +1.54 and −1.39 GPa, which is a bulk modulus of 73.4 GPa. Each 1% of volume changes a by 0.37%, b by 0.40% and c by 0.23%.", "The r²SCAN gap changes by +141 meV when squeezed and by −141 meV when stretched, so dE/d ln V is −7.05 eV and dE/dP is 96.1 meV per GPa.", "The gap stays direct, so the least direct gap has nearly the same slope.", "The remaining notes are on the crystal's structure and ground state.", "The crystal lies 27 meV per atom above another structure of this formula, a measured one (COD 9009043) in space group Fm-3m."]}, "run_times": {"this_property": ["r²SCAN relaxation in a fixed cell, 6 runs (12 atoms, 224 k-points): from 7 s (2 steps) to 16 s (3 steps) on 16 vCPUs (Intel Xeon), summing to 69 s.", "r²SCAN single point with band energies, 3 runs (12 atoms, bands at 58 k-points): from 16 s (48 k-points) to 16 s (54 k-points) on 4 vCPUs (Intel Xeon), summing to 48 s.", "Together these used 22 vCPU-minutes."]}}